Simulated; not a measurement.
{"formula": "Y3BS6", "space_group": "Cmc2_1", "property": "Bader charges", "method": {"name": "r²SCAN, with Bader's analysis of the density", "program": "our DFT code", "known_error": "In our tests on over 100 crystals, our DFT code's and VASP's mean charges of an element differed by 0.01 e in the median, and by about 0.3 e at most, in perchlorates, where our DFT code's match a calculation with all the electrons."}, "notes": ["Sites are numbered by element in the order of the structure's list, and are given only where an element's atoms differ by 0.05 e or more.", "A Bader charge is not an oxidation state: in a salt it's usually smaller, and in an alloy it also counts how the atoms share the space.", "Our own script averages the atoms' charges, and gives any maximum of the density on a bond between two like atoms of a non-metal or metalloid to those atoms.", "The remaining notes are on the crystal's structure and ground state.", "The gap in r²SCAN is typically 20 to 30% too narrow, by our tests."], "values": {"mean_charges_e": {"Y": 2.04, "B": 1.58, "S": -1.28}, "charges_of_unlike_sites_e": {"S1": -1.28, "S2": -1.27, "S3": -1.26, "S4": -1.31}, "mean_basin_volumes_Å3": {"Y": 14.7, "B": 4.2, "S": 27.9}}, "structure": {"cell": {"a": 10.594, "b": 13.019, "c": 6.249}, "sites": [["Y", "4a", 0, 0.101, 0], ["Y", "8b", 0.1829, 0.3983, 0.0941], ["B", "4a", 0, 0.3039, 0.6433], ["S", "4a", 0, 0.292, 0.3317], ["S", "4a", 0, 0.4454, 0.7577], ["S", "8b", 0.1484, 0.2426, 0.7783], ["S", "8b", 0.1623, 0.0304, 0.2979]], "relaxed_in": "r²SCAN", "starting_structure": "a calculated one from the Alexandria database"}, "ground_state": {"method": "r²SCAN", "program": "our DFT code", "energy_above_hull_meV_per_atom": 49, "magnetic_order": "none"}, "run_times": {"this_property": ["Our DFT code, r²SCAN single point with Bader charges (20 atoms, 90 k-points): 45 s on 4 vCPUs (AMD EPYC)."]}}